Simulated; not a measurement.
{"formula": "Ca3Rh8B6", "space_group": "Fmmm", "property": "Seebeck coefficient against doping and temperature", "of": {"carriers": "electrons"}, "method": {"name": "Boltzmann equation at a constant relaxation time, on HSE06's bands with spin–orbit coupling, as our own script fitted them to its levels and r²SCAN's", "program": "The DFT code and BoltzTraP2 26.3.1", "known_error": "In our tests on five undoped semimetals at 300 K, it had the wrong sign in two, and missed the measured coefficients by 8 to 79 μV/K, while it gave another, Fe₂VAl, a false gap of about 1 eV. In later tests with the DFT code on ScAs and WSi₂, whose bands overlap by over 1 eV, it had the right signs, and missed their small coefficients by up to 7 μV/K. Our only test on a doped crystal whose bands overlap by over 0.1 eV in r²SCAN was Cu₃SbSe₄, which is really a semiconductor, and there it missed measured coefficients by up to 370 μV/K."}, "notes": ["Each mass is that of one parabolic band with as many electrons and the same conductivity or Seebeck coefficient. Those are of the electrons alone, and count the undoped crystal's own among them.", "The values without an axis are for grains of all orientations side by side.", "While one sign of carrier conducts, the coefficient depends on how the relaxation time changes with energy, and not on its length. The second set of values has scattering in proportion to the density of states, which in doped crystals missed measurements by more, nearly always falling short, and sometimes had the wrong sign. Among undoped semimetals it had the measured sign in CoSi, NbP, NbAs, TaAs and ScAs, but on r²SCAN's bands not in Fe₂VAl.", "Doping only moves the Fermi level in the static crystal's bands, which is crude at 10²¹ per cm³. Phonon drag and polarons are left out, and whether the crystal can be so doped or so heated isn't calculated."], "caution": "Some of these results are doubtful; see the notes after them.", "values": {"seebeck_coefficient_microvolt_per_K": null}, "structure": {"cell": {"a": 5.499, "b": 9.725, "c": 17.01}, "sites": [["Ca", "4a", 0, 0, 0], ["Ca", "8i", 0, 0, 0.1821], ["Rh", "8f", 0.25, 0.25, 0.25], ["Rh", "8i", 0, 0, 0.4136], ["Rh", "16j", 0.25, 0.25, 0.0848], ["B", "8h", 0, 0.3335, 0], ["B", "16m", 0, 0.16, 0.3288]], "relaxed_in": "r²SCAN", "starting_structure": "a measured one from the Crystallography Open Database"}, "ground_state": {"method": "r²SCAN", "program": "dft", "energy_above_hull_meV_per_atom": 0, "magnetic_order": "none"}, "notes_on_the_results": {"notes": ["Those differ slightly, which adds to the error of any difference between the runs, and can by itself fail a check.", "The fit to HSE06's levels misses by more than our check allows. The interpolation misses further points by about 16 meV, which is more than our check allows. So the figures are only a guide, and aren't counted as this crystal's values.", "The bands are r²SCAN's, corrected by a fit to HSE06's own levels at 60 k-points. Near the edges the fit misses a point that is left out of it by about 37 meV, on average.", "The bands have an overlap of 1.15 eV, against an overlap of 0.81 eV in r²SCAN with spin–orbit coupling. A narrow gap or an overlap can change much with the method, and these results with it. HSE06 was made self-consistent on a thin k-mesh, which can widen a narrow gap by about 0.05 eV.", "Within 0.3 eV of their bottom, the conduction bands have minima at a point near k = (0.31, 0.98, 0.6) (4 valleys) and at a point near k = (0.29, 0.79, 1) (4 valleys, 0.04 eV higher). Here k is in the reciprocal axes of the conventional cell. Valleys with a barrier of under 15 meV between them count as one.", "BoltzTraP2 interpolated the bands from 778 k-points that symmetry leaves distinct, and misses further points in and around the overlap by about 16 meV.", "If the real crystal has a gap, even HSE06 may leave it too narrow or closed, since the structure was relaxed without one, which can move the bonds that set it.", "The undoped crystal's own electrons and holes change the coefficient by 10 μV/K or more up to 10²¹ per cm³ at 300 K, up to 10²¹ at 600 K and up to 10²¹ at 900 K, and the second set's often at heavier doping and lower temperature too. Those values, of which some even have their sign reversed, hang on the overlap, and on giving electrons and holes the same relaxation time.", "The undoped values hang on the overlap, and the coefficient above all on the assumption that electrons and holes have the same relaxation time.", "The highest power factor is sought among the dopings of 10¹⁷ to 10²¹ per cm³ that give the coefficient the carriers' own sign, and leave the Fermi level within 0.5 eV of the overlap. At 600 and 900 K it is still rising at one of those limits. At 300 K there is no such doping. At 600 and 900 K its coefficient is under 100 μV/K in size, so the carriers' own conduction of heat would leave a poor thermoelectric."]}, "run_times": {"this_property": ["r²SCAN+SOC single point with band energies, 17 runs (17 atoms, 240 k-points): from 26 s (bands at 4 k-points) to 64 s (bands at 64 k-points) on 16 vCPUs (AMD EPYC), summing to 15 min.", "Gaussian-process model of a hybrid's correction to the bands, 5 runs: 2 to 4 s each on 4 vCPUs, summing to 13 s.", "HSE06+SOC single point with band energies, 4 runs (17 atoms, 15 k-points, light settings): from 11 min (bands at 9 k-points) to 13 min (bands at 12 k-points) on 16 vCPUs (AMD EPYC), summing to 48 min.", "HSE06+SOC single point with band energies (17 atoms, 15 k-points, bands at 12 k-points, light settings): 1.8 min on 16 vCPUs (AMD EPYC).", "BoltzTraP2, band interpolation and Boltzmann transport (17 atoms, 21 bands, 778 irreducible k-points): 28 s on 4 vCPUs (AMD EPYC).", "BoltzTraP2, band interpolation and search for valleys (17 atoms, 21 bands, 778 irreducible k-points): 19 s on 4 vCPUs (AMD EPYC).", "Together these used 17 vCPU-hours."]}}